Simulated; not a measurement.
{"material": "Al0.75Sc0.25N with Ti on 12.5% of the cation sites and compensating vacancies on 4.17% of the cation sites, stress-free", "series": ["Wurtzites with 6 Ti on cation sites and 2 cation vacancies, in a cell of 48 formula units, stress-free: the host changes", "Al0.75Sc0.25N with 6 X on cation sites and 2 cation vacancies, in a cell of 48 formula units, stress-free: the element X changes", "Al0.75Sc0.25N with 3n Ti on cation sites and n cation vacancies, in a cell of 48 formula units, stress-free: the number n changes"], "method": "Plane-wave PAW DFT in our DFT code, with static nuclei, in a neutral periodic cell of 48 formula units, Al28Sc12Ti6N48. Structures were searched with the learned potential PET-MAD, which also proposed the steps, and relaxed on r²SCAN+rVV10's forces at the k-point (¼, ¼, ¼). Values in r²SCAN, PBEsol and LDA are each relaxed again in that functional, on its own lattice, and HSE06's are single points on the r²SCAN+rVV10 structures. Energies, gaps and charges are taken on four k-points that include Γ, after a search for lower electronic states, which also tries spin in the main method, and in the others if the gap is narrow. A gap is between the last filled and the first empty level there, a defect's included. The smooth cutoff is centred at 570 eV, or 510 eV in HSE06. The cell's size and c/a are free, and it keeps its hexagonal shape. The cations are in one fixed quasi-random arrangement. Coordinations are Hoppe's effective ones, with their weighted bond lengths. The dopants' and vacancies' sites aren't searched again in the reversed state, so it can differ in energy. Uniform reversal is a climbing elastic band on which the columns of atoms along c are held in step. The atoms are otherwise free. A barrier is its top over the starting state. That top wasn't tested for a second unstable direction, so a lower way may lie beside it. The polarisation is half the charge that a reversal moves along c, by Berry phases. Those phases, and the images' and the reversed state's energies, are at (¼, ¼, ¼). The steepest slope is the field along c at which the band's own path would run downhill throughout. Nothing is relaxed in a field, so it only estimates the intrinsic coercive field. Real films switch by nuclei and moving walls, at lower fields. The free path holds no atoms, and its barrier depends on the cell's size. It was searched with PET-MAD, on which its way between the saddles rests. The other methods have only the saddle that is highest in the main one.", "known_errors": ["The checks against measurements give mean differences, for r²SCAN+rVV10 unless another method is named. Our marks were set beforehand. A value's is in brackets, and changes between compositions or stresses have to be within 50% of their size, with 80% going the right way.", "The polarisation, against the remanent one of AlScN, AlBN, AlYN, AlGdN, GaScN and ZnMgO films: 7% off on 15 values (mark 10%); the changes are 37% off; 6 of 6 go the right way. This met our marks.", "The steepest slope of a uniform reversal's energy against its polarisation, in stress-free cells, against alloy films' coercive fields: 4.0 times as large on 9 values (mark 50%). This missed our marks. In clamped AlScN it's 6 times. Films switch by nuclei and moving walls.", "That slope's relative changes, against those of coercive fields: the changes are 39% off; 12 of 14 go the right way. This met our marks.", "Barriers have no measured values. Other dopants weren't checked, nor the effects of vacancies.", "VASP's r²SCAN+rVV10 differs by 1% on 6 barriers (of 228 meV per formula unit on average).", "In undoped crystals, on 24 barriers (of 409 meV per formula unit on average), the differences from the RPA are 3% for r²SCAN+rVV10, 4% for r²SCAN, 8% for PBEsol, 4% for LDA and 2% for HSE06.", "The free path is searched twice, the second time harder, and the lower sound one is kept. ", "Our DFT code warns that the Berry phases' mesh is coarse, but 2×2×4 k-points changed 7 polarisations by 0.2% at most.", "Another quasi-random arrangement of the dopants changed 12 uniform barriers by 4% on average, and 19 meV per formula unit at most."], "doubts": ["Some of these results are doubtful; see the notes after them."], "starting_state": {"r²SCAN+rVV10": {"a_A": 3.299, "c_A": 4.776, "c_over_a": 1.448, "mean_u": 0.4192, "least_and_most_buckling_of_a_column_A": [0.13, 0.51], "volume_per_cation_site_A3": 22.51, "by_element": {"Al": {"coordination": 4.0, "bond_A": 1.899, "bader_charge_e": 2.5}, "Ti": {"coordination": 4.0, "bond_A": 1.953, "bader_charge_e": 2.05}, "Sc": {"coordination": 4.2, "bond_A": 2.096, "bader_charge_e": 1.89}, "N": {"coordination": 3.7, "bond_A": 1.938, "bader_charge_e": -2.19}}}, "gap_eV": {"r²SCAN+rVV10": 2.45, "HSE06": 3.34}}, "uniform_reversal": {"by the layered hexagonal structure": {"motion": "Each buckled layer flattens, and buckles the other way.", "barrier_meV_per_formula_unit": {"r²SCAN+rVV10": 45.2, "r²SCAN": 51.1, "PBEsol": 27.0, "HSE06": 43.3}, "polarisation_uC_per_cm2": {"r²SCAN+rVV10": 92.2, "r²SCAN": 94.5, "PBEsol": 84.3}, "steepest_slope_as_a_field_there_and_back_MV_per_cm": {"r²SCAN+rVV10": [5.6, 7.5], "r²SCAN": [6.5, 8.8], "PBEsol": [4.0, 3.8]}, "reversed_state's_energy_meV_per_formula_unit": {"r²SCAN+rVV10": 12.5, "r²SCAN": 9.4, "PBEsol": 14.7}, "r²SCAN+rVV10": {"anions'_mean_travel_against_the_cations_A": 0.844, "effective_charge_of_an_anion_over_that_travel_e": -3.07, "images": {"charge_switched_uC_per_cm2": [0.0, 8.0, 18.7, 33.6, 54.0, 83.0, 112.1, 133.3, 150.6, 163.1, 171.9, 178.8, 184.4], "energy_meV_per_formula_unit": [0.0, 2.9, 11.0, 21.4, 28.1, 30.0, 40.4, 45.1, 40.5, 30.8, 21.7, 15.0, 12.5], "largest_force_left_eV_per_A": 0.05}}, "top": {"r²SCAN+rVV10": {"a_A": 3.377, "c_A": 4.449, "c_over_a": 1.317, "mean_u": 0.5415, "least_and_most_buckling_of_a_column_A": [-0.25, 0.08], "volume_per_cation_site_A3": 21.97, "by_element": {"Al": {"coordination": 4.1, "bond_A": 1.93, "bader_charge_e": 2.51}, "Ti": {"coordination": 4.3, "bond_A": 1.961, "bader_charge_e": 2.06}, "Sc": {"coordination": 4.5, "bond_A": 2.094, "bader_charge_e": 1.89}, "N": {"coordination": 3.9, "bond_A": 1.965, "bader_charge_e": -2.19}}}, "gap_eV": {"r²SCAN+rVV10": 1.92, "HSE06": 2.79}}}}, "lowest_free_path_found": {"search": "PET-MAD relaxed 10 paths, towards 1 reversed state. The one that was kept, by its r²SCAN+rVV10 top, began as the route by the layered hexagonal structure, taken as a moving front. It has 3 high summits in PET-MAD, of which r²SCAN+rVV10 refined 1.", "barrier_meV_per_formula_unit": {"r²SCAN+rVV10": 25.7, "r²SCAN": 32.8, "LDA": 1.6, "HSE06": 23.8}, "PET-MAD": {"deepest_well_on_the_way_under_both_polar_states_meV_per_formula_unit": 7}, "r²SCAN+rVV10": {"barrier_eV_per_cell": 1.23, "barrier_over_the_lowest_uniform_one": 0.57, "columns_at_the_top": {"under a fifth of the way": 0, "on their way": 23, "over four fifths of the way": 1}}, "top": {"r²SCAN+rVV10": {"a_A": 3.412, "c_A": 4.302, "c_over_a": 1.261, "mean_u": 0.4967, "least_and_most_buckling_of_a_column_A": [-0.08, 0.12], "volume_per_cation_site_A3": 21.68, "by_element": {"Al": {"coordination": 4.4, "bond_A": 1.955, "bader_charge_e": 2.51}, "Ti": {"coordination": 4.6, "bond_A": 1.977, "bader_charge_e": 2.06}, "Sc": {"coordination": 4.8, "bond_A": 2.109, "bader_charge_e": 1.89}, "N": {"coordination": 4.3, "bond_A": 1.991, "bader_charge_e": -2.19}}}, "gap_eV": {"r²SCAN+rVV10": 1.58, "HSE06": 2.44}}}, "changes": {"from": "AlN with Sc on 25% of the cation sites, stress-free", "the barrier to uniform reversal by the layered hexagonal structure, in meV per formula unit": {"r²SCAN+rVV10": -72.2, "r²SCAN": -75.7, "PBEsol": -58.4, "HSE06": -72.0, "methods_agree_on_the_sign": "yes among these, but there is no value in LDA"}, "the barrier on the lowest free path found, in meV per formula unit": {"r²SCAN+rVV10": -49.5, "r²SCAN": -40.4, "LDA": -71.8, "HSE06": -48.5, "methods_agree_on_the_sign": "yes among these, but there is no value in PBEsol"}, "the polarisation that reverses by the layered hexagonal structure, in μC/cm²": {"r²SCAN+rVV10": -24.7, "r²SCAN": -22.8, "PBEsol": -31.3, "methods_agree_on_the_sign": "yes among these, but there is no value in LDA"}}, "r²SCAN+rVV10_structure_at_the_top_by_the_layered_hexagonal_structure": {"cell_A": [[10.132, 0.0, 0.0], [0.0, 11.7, 0.0], [0.0, 0.0, 8.898]], "fractional_positions": {"Al": "0.9970 0.0025 0.9653; 0.1579 0.2579 0.9849; 0.9940 0.1591 0.2112; 0.9953 0.0017 0.4678; 0.9978 0.1644 0.7240; 0.0013 0.4959 0.9915; 0.1575 0.9231 0.2211; 0.0054 0.4962 0.4478; 0.1629 0.7526 0.4629; 0.9981 0.6662 0.7119; 0.1569 0.9158 0.7109; 0.3297 0.1659 0.2088; 0.5032 0.4140 0.2243; 0.5021 0.2453 0.4545; 0.3300 0.4971 0.9823; 0.5085 0.7477 0.9600; 0.5021 0.9182 0.2155; 0.5012 0.7599 0.4725; 0.5068 0.9163 0.7168; 0.8368 0.2489 0.9596; 0.6722 0.1619 0.2241; 0.6683 0.0000 0.4626; 0.8366 0.2405 0.4771; 0.6688 0.1616 0.7089; 0.8328 0.7489 0.9575; 0.8367 0.9192 0.2145; 0.6741 0.6691 0.7044; 0.8351 0.9208 0.7208", "Ti": "0.1598 0.2506 0.4493; 0.1604 0.4171 0.7330; 0.9946 0.6698 0.2245; 0.8388 0.4200 0.7034; 0.6712 0.5021 0.9848; 0.8360 0.7590 0.4814", "Sc": "0.1580 0.7523 0.9711; 0.3285 0.9964 0.9707; 0.5072 0.2534 0.9771; 0.3314 0.9975 0.4697; 0.3293 0.1714 0.7258; 0.5144 0.4188 0.6928; 0.3378 0.6719 0.2152; 0.3255 0.4930 0.4429; 0.3340 0.6683 0.7188; 0.6723 0.9980 0.9746; 0.8307 0.4058 0.2361; 0.6663 0.6629 0.2451", "N": "0.9941 0.0006 0.2426; 0.1591 0.2290 0.2384; 0.0009 0.1603 0.4985; 0.1511 0.4104 0.5058; 0.9979 0.0011 0.7401; 0.1496 0.2529 0.7513; 0.9954 0.1657 0.9860; 0.1625 0.4192 0.9743; 0.9925 0.5119 0.2385; 0.1551 0.7606 0.2402; 0.0043 0.6610 0.4865; 0.1485 0.9125 0.4857; 0.9960 0.5091 0.7520; 0.1495 0.7558 0.7366; 0.9826 0.6606 0.9978; 0.1505 0.9240 0.9973; 0.3333 0.9995 0.2348; 0.5015 0.2409 0.2347; 0.3307 0.1760 0.4859; 0.4929 0.4015 0.4716; 0.3294 0.9864 0.7336; 0.5143 0.2431 0.7388; 0.3205 0.1746 0.9902; 0.5028 0.4274 0.9906; 0.3495 0.5005 0.2211; 0.5039 0.7642 0.2490; 0.3314 0.6818 0.4854; 0.5118 0.9193 0.4938; 0.3284 0.4923 0.7489; 0.5173 0.7541 0.7346; 0.3433 0.6683 0.9802; 0.5015 0.9052 0.9899; 0.6693 0.9968 0.2403; 0.8357 0.2298 0.2550; 0.6659 0.1620 0.4848; 0.8591 0.4026 0.4954; 0.6708 0.9998 0.7371; 0.8313 0.2435 0.7321; 0.6840 0.1702 0.9989; 0.8409 0.4077 0.9922; 0.6627 0.4921 0.2062; 0.8405 0.7626 0.2551; 0.6717 0.6901 0.4889; 0.8327 0.9253 0.4951; 0.6879 0.5124 0.7457; 0.8385 0.7538 0.7316; 0.6722 0.6730 0.9904; 0.8470 0.9075 0.9891"}}, "notes_on_the_results": {"doubts": ["In LDA, the reversed state of the route by the layered hexagonal structure had 2 of its 24 columns turn back. It ended with a mean buckling of 0.31 Å the reversed way, 2 columns flat, and its atoms 0.13 Å rms sideways from their sites.", "The structure found as the free path's top lies no higher than an end of its path in PBEsol (1.3 meV per formula unit), so it's no top there, and isn't given as a barrier.", "The free path's top lies at 0.57 eV a cell in PET-MAD and 1.21 in r²SCAN+rVV10, where an atom has moved 0.09 Å from the path. So the search is a poor guide here, and it wasn't tested that this saddle still joins the two states."]}, "run_times": ["one route's r²SCAN+rVV10 relaxations and elastic bands in our DFT code, with starts and steps from PET-MAD (94 atoms): 919 s on 8 vCPUs (AMD EPYC).", "a search for paths with PET-MAD, and its r²SCAN+rVV10 saddles in our DFT code, 2 runs (94 atoms): 1,572 to 6,028 s each on 16 vCPUs (AMD EPYC).", "r²SCAN+rVV10 single points in our DFT code, with a search for lower electronic states and Bader charges (94 atoms): 378 s on 16 vCPUs (Intel Xeon).", "the phases, bands and saddle relaxed again in r²SCAN, in our DFT code, with steps from PET-MAD (94 atoms): 433 s on 8 vCPUs (AMD EPYC).", "r²SCAN single points in our DFT code, with a search for lower electronic states (94 atoms): 211 s on 16 vCPUs (AMD EPYC).", "the phases, bands and saddle relaxed again in PBEsol, in our DFT code, with steps from PET-MAD (94 atoms): 383 s on 8 vCPUs (AMD EPYC).", "PBEsol single points in our DFT code, with a search for lower electronic states (94 atoms): 117 s on 16 vCPUs (AMD EPYC).", "the phases, bands and saddle relaxed again in LDA, in our DFT code, with steps from PET-MAD (94 atoms): 293 s on 8 vCPUs (AMD EPYC).", "LDA single points in our DFT code, with a search for lower electronic states (94 atoms): 80 s on 16 vCPUs (AMD EPYC).", "HSE06 single points in our DFT code, with a search for lower electronic states (94 atoms): 50 s on one H200.", "r²SCAN+rVV10 single points in our DFT code, with a search for lower electronic states and Berry phases (94 atoms): 350 s on 16 vCPUs (AMD EPYC).", "r²SCAN single points in our DFT code, with a search for lower electronic states and Berry phases (94 atoms): 218 s on 16 vCPUs (Intel Xeon).", "PBEsol single points in our DFT code, with a search for lower electronic states and Berry phases (94 atoms): 84 s on 16 vCPUs (AMD EPYC)."]}